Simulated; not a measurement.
{"formula": "C10H8Br2Fe", "space_group": "P2_1", "property": "Mössbauer parameters", "of": {"nucleus": "57Fe"}, "method": {"name": "r²SCAN+rVV10", "program": "dft", "known_error": "In our tests its isomer shifts missed 37 measured ones by 0.07 mm/s on average, and its splittings were typically a quarter off, but far more in FeSi, FeP and FeSe and where d orbitals are nearly degenerate."}, "notes": ["The parameters are for atoms at rest. Velocities are for the γ ray of 14.41 keV. The splitting has the sign of eQVzz, for the excited level's tabulated quadrupole moment Q of +160 mb (Stone, IAEA, INDC(NDS)-0833, 2021).", "The isomer shift is against α-iron, at room temperature, from the density at the nucleus by a straight line that is fitted to the measured shifts of 37 sites.", "The remaining notes are on the crystal's structure and ground state.", "In a crystal of molecules, the gap in r²SCAN+rVV10 was typically 35 to 45% narrower than by G₀W₀ in our tests."], "structure": {"cell": {"a": 6.171, "b": 9.968, "c": 7.752, "beta": 98.31}, "sites": [["Fe", "2a", 0.137, -0.0008, 0.2776], ["C", "2a", -0.0032, 0.1486, 0.1205], ["C", "2a", 0.0286, 0.3268, 0.6928], ["C", "2a", 0.0709, 0.9828, 0.5261], ["C", "2a", 0.0759, 0.0444, 0.0198], ["C", "2a", 0.1076, 0.433, 0.5952], ["C", "2a", 0.1765, 0.1992, 0.2396], ["C", "2a", 0.1985, 0.8115, 0.3713], ["C", "2a", 0.2618, 0.9074, 0.5052], ["C", "2a", 0.3052, 0.0325, 0.0774], ["C", "2a", 0.3692, 0.127, 0.2136], ["H", "2a", 0.0189, 0.484, 0.0793], ["H", "2a", 0.0641, 0.066, 0.6143], ["H", "2a", 0.1211, 0.27, 0.797], ["H", "2a", 0.1714, 0.6816, 0.8903], ["H", "2a", 0.1668, 0.2753, 0.3377], ["H", "2a", 0.2737, 0.4702, 0.613], ["H", "2a", 0.4245, 0.9199, 0.5758], ["H", "2a", 0.4683, 0.6411, 0.7161], ["Br", "2a", 0.3817, 0.6764, 0.3027], ["Br", "2a", 0.4932, 0.9154, 0.9783]], "relaxed_in": "r²SCAN+rVV10", "starting_structure": "a measured one from the Crystallography Open Database"}, "values": {"sites": {"Fe": {"isomer_shift_mm_per_s": 0.41, "quadrupole_splitting_mm_per_s": 2.03, "Vzz_1e21_V_per_m2": 12.2, "asymmetry": 0.03, "Vzz_axis": "at 36° to its shortest bond (to C)"}}}, "ground_state": {"method": "r²SCAN+rVV10", "program": "dft", "energy_above_hull_meV_per_atom": 287, "magnetic_order": "none"}, "notes_on_the_results": {"notes": ["By Löwdin's projections, Fe's d orbitals hold 6.88 electrons, and dxy + dx²−y² − (dxz + dyz)/2 − dz² is +0.65, with z along the axis of Vzz. These counts move charge from anions to cations, so they compare only between sites with like neighbours, and to about 0.03 electron. A positive imbalance makes Vzz more positive, but uneven p orbitals, which aren't counted, often outweigh it."]}, "run_times": {"this_property": ["r²SCAN+rVV10 single point with electric field gradients (42 atoms, 80 k-points): 29 s on 16 vCPUs (Intel Xeon).", "r²SCAN+rVV10 single point (42 atoms, 80 k-points): 18 s on 16 vCPUs (AMD EPYC).", "Together these used 13 vCPU-minutes."]}}